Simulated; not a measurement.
{"formula": "RbBa2PaS5", "space_group": "Immm", "property": "orbital make-up of the electronic states", "method": {"name": "r²SCAN+rVV10, with Löwdin's projections of the states", "program": "our DFT code", "known_error": "In our tests on 61 crystals, our DFT code and VASP agreed within 0.05 eV on a centre and 1 point on a share nine times in ten, but another choice of orbitals often changes a share by 10 to 60% of itself, and typically moves a centre by 0.1 eV, or by 0.3 for an early metal's d and 0.7 for a metal's p."}, "notes": ["Our DFT code projects the states on free atoms' orbitals, made orthogonal by Löwdin's method, and our own script averages over energy, so counts and shares are approximate.", "A shell's centre is the mean energy of the middle 80% of its filled states, over all its element's atoms, and its marks are the means around their 10% and 90% points. Its count includes its share of the bonds, so a formally empty shell has one too.", "Energies are from the valence-band top, and states are counted down to −12 eV, or −17 for Rb 4p, Ba 5p, Pa 6d and S 3p. A shell may have gaps between its marks, so its centre is a mean and needn't be a level. Weight in a distant band can pull a mark far out, and the centre too.", "In reality the 5f states of Pa are much changed by spin–orbit coupling and by correlation, which are left out, so their figures are only a rough guide.", "The shares of the highest filled and the lowest empty state are means over any states that are degenerate with them. Those within 0.3 eV can differ, since a flatter band nearby can outweigh that state.", "The rest of the states lies in shells that aren't named, such as most elements' outer s, or in no orbital, as between the atoms. Most metals' empty p shells aren't projected on, so their neighbours' counts and shares take in part of that weight.", "The empty d shell of Ba is projected on for the shares, and not for the counts.", "The d shells of Ba and Pa are wide enough to take in part of the neighbours' states, so their weight in the filled states can be too high.", "These states are calculated without spin–orbit coupling, which would split Ba 5p and Rb 4p.", "The remaining notes are on the crystal's structure and ground state.", "Few compounds of Pa have been made, so a missing competing phase is likelier than usual.", "The gap in r²SCAN+rVV10 is typically 20 to 30% too narrow, by our tests.", "With spin–orbit coupling a gap in r²SCAN+rVV10 is usually too narrow, so it needn't be nearer the real one than the gap without."], "values": {"filled_shells": {"Rb 4p": {"electrons_per_atom": 6.0, "centre_eV": -10.58, "lower_mark_eV": -10.8, "upper_mark_eV": -10.4}, "Ba 5p": {"electrons_per_atom": 6.0, "centre_eV": -12.24, "lower_mark_eV": -12.7, "upper_mark_eV": -10.9}, "Pa 6d": {"electrons_per_atom": 2.9, "centre_eV": null, "lower_mark_eV": null, "upper_mark_eV": -1.9}, "Pa 5f": {"electrons_per_atom": 1.7, "centre_eV": -1.32, "lower_mark_eV": -3.3, "upper_mark_eV": -0.8}, "S 3p": {"electrons_per_atom": 4.9, "centre_eV": -1.62, "lower_mark_eV": -2.9, "upper_mark_eV": -0.6}}, "shares_within_0.3_eV_of_the_valence_band_top_percent": {"S 3p": 95, "Ba 5d": 3, "Pa 5f": 1, "the rest": 2}, "shares_within_0.3_eV_of_the_conduction_band_bottom_percent": {"Pa 5f": 89, "Ba 5d": 5, "S 3p": 2, "Pa 6d": 2, "the rest": 2}, "shares_of_the_highest_filled_state_percent": {"S 3p": 98, "the rest": 2}, "shares_of_the_lowest_empty_state_percent": {"Pa 5f": 75, "Ba 5d": 15, "Pa 6d": 4, "S 3p": 2, "the rest": 3}}, "structure": {"cell": {"a": 5.177, "b": 7.603, "c": 14.829}, "sites": [["Rb", "2a", 0, 0, 0], ["Ba", "4j", 0.5, 0, 0.2876], ["Pa", "2c", 0.5, 0.5, 0], ["S", "2d", 0.5, 0, 0.5], ["S", "8l", 0, 0.2329, 0.3686]], "relaxed_in": "r²SCAN+rVV10", "starting_structure": "a calculated one from the Alexandria database"}, "ground_state": {"method": "r²SCAN+rVV10", "program": "our DFT code", "energy_above_hull_meV_per_atom": 17, "magnetic_order": "none"}, "notes_on_the_results": {"notes": ["Part of Pa 6d lies far down, among the s bands, which pull its lower mark down to −11.9 eV, and can pull its centre too, which comes out at −4.40 eV, so neither is given as a value.", "The highest energy at which Rb 4p holds most of the states is −10.48 eV, with no empty range between that and the next filled states. The highest energy at which Ba 5p holds most of the states is −12.08 eV, with no empty range between that and the next filled states."]}, "run_times": {"this_property": ["Our DFT code, r²SCAN+rVV10 single point with density of states, 2 runs (9 atoms, 5×5×5 k-mesh, 12×12×12 k-mesh for the density of states): 57 s each on 16 vCPUs (Intel Xeon).", "Of these, the runs added for the analysis of the shells (methods run: r²SCAN+rVV10) used 15 vCPU-minutes.", "Of these, the runs added for the analysis of the band edges (methods run: r²SCAN+rVV10) used 15 vCPU-minutes.", "A calculation may also rest on runs that weren't added for it."]}}